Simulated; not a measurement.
{"material": "amorphous SiO₂/largely crystalline HfO₂ with an oxide layer of 75% Ta and 25% Sc", "family": "dipole layers between amorphous silica and largely crystalline hafnia", "design": {"dopant": "Sc", "codopant": "Ta", "share": 75}, "added_cations_1e14_per_cm2": {"Sc": 1.81, "Ta": 5.44}, "method": "Learned potentials made this structure. NEP89 quenched the two films, and PET-MAD relaxed them, and then, with every mass set to 25 u, melted the middle of the stack at 5000 K, held it at 3200 K for 4.5 ps, cooled it to 1400 K in 9 ps and then to 100 K, and relaxed it. r²SCAN at 500 eV (PAW, Γ point, dipole correction) then relaxed it for up to 12 steps, towards 0.12 eV/Å. Atoms tagged 0 stayed where the potentials put them, and those tagged 2 moved as one body. The undoped stacks' and crystalline oxides' values were calculated beforehand in the DFT code, with the same PAW files. A threshold shift is the vacuum step of a blank, which is the same stack with a layer of HfO₂, less this stack's.", "check_against_measurements": "This method missed its check: for six elements, differences between mean shifts were 0.32 V off, where 0.25 was allowed and predicting no change gives 0.44. That supports a large change's direction, and not its size. The other quantities are unchecked. Measured with Sc alone, in other stacks: −0.05 V for a whole film of its oxide, with fixed charge taken out (Adachi et al., ECS Transactions 11(4), 157, 2007).", "limits": "There is no silicon channel, gate metal or fixed charge, and the layer was put at the interface by hand. The potentials have no explicit long-range electrostatics. PET-MAD's energies favour large dipoles more than r²SCAN's do, so it probably exaggerates differences between layers. The slab's free faces can set its gap. The melt's height is fixed by an assumed volume for each oxide, which the added thickness mostly repeats.", "note": "This is one small glass. Its step scatters from glass to glass by 0.6 to 1.2 V, depending on the layer, so only the mean of many is a prediction. A state's shares are as the DFT code divides it among the atoms, and another division would give other shares.", "zero_of_the_shifts": "The blank only adds HfO₂ to HfO₂, which should shift nothing, yet its vacuum step lies 0.26 ± 0.05 V from that of the stack with no layer, for an unknown cause. So the zero of these shifts is unsure by about that much, and those from the blank were mostly more negative than the measured ones. This layer's mean shift is negative from the blank and positive from the stack with no layer, so the calculation doesn't show which way it moves a threshold.", "threshold_shift_of_all_cells_V": {"mean": -0.075, "standard_error": 0.071, "cells": 124, "mean_from_the_stack_with_no_layer": 0.193}, "r2SCAN": {"vacuum_step_hafnia_less_silica_eV": -2.414, "slab_gap_eV": 3.977, "highest_filled_state_shares": {"Si": 0.01, "O": 0.95, "Hf": 0.02, "Ta": 0.01, "Sc": 0.0}, "lowest_empty_state_shares": {"Si": 0.0, "O": 0.41, "Hf": 0.58, "Ta": 0.02, "Sc": 0.0}, "threshold_shift_V": 0.809, "largest_force_left_eV_per_angstrom": 0.1, "dopants": {"Sc": {"effective_coordination_number": 4.66, "oxygen_bond_angstrom": 2.057, "share_of_its_oxygens_on_Si": 0.44, "share_of_its_oxygens_on_Hf": 0.33}, "Ta": {"effective_coordination_number": 4.68, "oxygen_bond_angstrom": 1.919, "share_of_its_oxygens_on_Si": 0.24, "share_of_its_oxygens_on_Hf": 0.48}}, "Si_O_Si_bridges": 42, "oxygens_on_one_Si": 12, "O_O_bonds": 0}, "structure_from_the_learned_potentials": {"cell_angstrom": [10.5, 10.5, 30.0], "elements": "Si Si O O Si O O Si O Si Si Si O O O O Si Si O O O O Si O O O O O Si O Si O O O O O Si O Si O Si O O O O O O O O O Si O Si Si Si Si O Si O O O O O Si Si O O O O O O Si O Hf O Hf O O O O O O O O O Hf O Hf Hf O O O O O O Hf Hf O Hf Hf O O O O O O Hf Hf O Hf Hf Hf O O Hf O Hf O O Hf O Hf O O Hf Hf O Hf O O O O O O Hf O O O O Hf O Hf O O O Ta Ta O O O Ta O O O Ta Ta O O O O O O Sc O Ta O O Sc O O", "tags": "01100001000110100010110101011010010101101011100000010111000111101101010122212111112121121221121211112112222111212221222222221211222111221122111111111111111111111111111111", "positions_angstrom": [[4.136, 7.156, 6.565], [8.074, 9.747, 15.28], [7.665, 2.935, 11.483], [8.192, 3.64, 8.884], [0.783, 10.255, 6.217], [3.46, 0.611, 9.25], [5.888, 6.121, 8.784], [4.917, 6.025, 11.744], [10.328, 5.417, 8.162], [1.398, 2.364, 6.711], [1.23, 7.497, 6.136], [7.058, 9.872, 12.378], [8.03, 9.977, 13.689], [1.045, 3.868, 6.287], [2.642, 2.797, 10.312], [9.166, 0.664, 9.082], [3.33, 0.616, 7.642], [4.938, 7.411, 9.181], [4.31, 6.272, 13.237], [4.761, 0.127, 7.103], [5.596, 3.075, 13.25], [8.456, 7.331, 12.014], [5.347, 4.935, 7.762], [3.245, 0.698, 11.875], [4.253, 4.158, 8.671], [5.774, 8.971, 12.701], [7.31, 9.97, 7.318], [1.269, 6.796, 10.231], [9.104, 8.349, 10.939], [4.71, 5.647, 6.446], [8.69, 3.585, 10.416], [0.608, 2.029, 8.092], [0.932, 1.259, 5.582], [1.074, 0.677, 10.309], [3.703, 7.352, 8.124], [3.984, 4.844, 11.196], [5.804, 9.42, 7.387], [5.264, 2.668, 10.602], [10.282, 8.947, 17.11], [8.168, 1.87, 6.937], [10.481, 1.52, 9.495], [9.794, 10.191, 6.814], [9.539, 9.148, 15.686], [6.341, 0.817, 12.13], [2.627, 8.412, 12.24], [0.265, 6.257, 5.693], [1.03, 7.616, 7.766], [5.348, 8.243, 6.319], [2.071, 10.156, 7.236], [5.714, 8.797, 8.89], [7.937, 3.423, 7.31], [10.061, 2.755, 10.436], [8.584, 0.428, 7.561], [2.613, 1.168, 10.516], [4.019, 3.612, 10.172], [1.281, 7.675, 11.627], [6.418, 3.913, 7.133], [10.377, 4.962, 6.6], [2.784, 7.264, 5.709], [4.639, 7.277, 10.748], [0.072, 8.745, 11.521], [8.926, 5.07, 10.987], [6.463, 5.622, 11.852], [0.256, 6.779, 8.931], [6.207, 2.388, 11.88], [8.02, 9.557, 11.072], [2.973, 2.084, 7.012], [9.422, 7.626, 9.488], [0.846, 8.879, 5.366], [8.433, 5.322, 13.62], [8.918, 4.305, 6.355], [8.05, 5.8, 12.141], [3.55, 0.221, 24.57], [10.17, 7.218, 23.106], [6.036, 1.969, 22.806], [8.023, 5.65, 20.369], [6.034, 5.468, 22.813], [6.038, 9.118, 18.196], [4.344, 0.904, 14.504], [7.38, 7.718, 19.996], [3.32, 1.597, 18.933], [2.032, 2.225, 16.296], [0.785, 8.967, 22.814], [2.162, 6.079, 15.333], [0.783, 5.469, 22.819], [0.513, 6.886, 19.162], [9.619, 5.363, 19.161], [2.257, 1.969, 24.198], [7.336, 2.069, 17.267], [8.799, 3.717, 24.575], [8.76, 1.974, 22.611], [3.549, 8.593, 14.724], [3.744, 9.058, 19.441], [3.513, 1.976, 22.614], [7.431, 10.324, 20.45], [10.17, 3.719, 23.103], [4.718, 2.057, 20.167], [2.149, 6.714, 20.226], [7.253, 7.53, 17.696], [8.198, 1.789, 20.54], [6.035, 8.968, 22.811], [3.851, 4.303, 16.018], [9.877, 0.414, 21.003], [3.511, 8.967, 22.618], [3.548, 3.718, 24.573], [8.757, 5.468, 22.618], [2.256, 5.467, 24.203], [2.411, 8.941, 20.746], [4.961, 0.269, 21.03], [5.673, 9.015, 20.131], [2.256, 8.967, 24.201], [9.058, 9.099, 20.387], [8.799, 0.221, 24.565], [8.797, 7.218, 24.576], [7.505, 8.967, 24.199], [0.911, 1.952, 18.837], [10.173, 0.219, 23.098], [6.358, 3.717, 24.624], [3.508, 5.468, 22.616], [7.507, 1.969, 24.195], [3.548, 7.218, 24.571], [4.923, 0.219, 23.1], [6.36, 0.22, 24.624], [1.108, 3.717, 24.63], [3.712, 5.384, 20.467], [7.505, 5.467, 24.201], [4.966, 3.827, 21.072], [10.114, 3.514, 18.465], [1.11, 0.22, 24.624], [1.107, 7.22, 24.634], [6.357, 7.219, 24.627], [5.322, 6.968, 16.876], [2.065, 0.37, 21.044], [6.962, 5.666, 18.546], [4.919, 3.718, 23.099], [8.759, 8.965, 22.616], [2.412, 3.606, 20.668], [4.839, 7.145, 20.971], [0.785, 1.97, 22.811], [4.92, 7.216, 23.1], [7.697, 3.762, 20.636], [5.344, 4.993, 17.107], [4.25, 4.757, 18.736], [10.216, 3.15, 20.759], [3.539, 10.271, 16.894], [4.442, 2.713, 14.726], [1.372, 2.087, 20.653], [2.722, 3.329, 14.14], [0.008, 4.336, 15.096], [8.743, 3.566, 16.907], [8.647, 5.05, 15.477], [8.875, 1.836, 18.687], [6.914, 8.742, 15.826], [0.634, 8.825, 19.814], [2.233, 0.876, 17.507], [2.774, 7.083, 13.903], [8.69, 6.591, 16.459], [7.85, 0.653, 16.075], [9.046, 8.726, 18.255], [1.162, 6.644, 12.899], [6.828, 4.774, 15.688], [0.696, 7.63, 17.341], [4.875, 8.905, 16.37], [0.685, 10.264, 17.355], [1.782, 4.187, 15.685], [6.364, 1.945, 19.116], [5.625, 2.623, 16.398], [4.058, 9.914, 13.047], [9.708, 7.132, 20.914], [1.132, 4.436, 17.547]]}, "structure_after_r2SCAN": {"cell_angstrom": [10.5, 10.5, 30.0], "elements": "Si Si O O Si O O Si O Si Si Si O O O O Si Si O O O O Si O O O O O Si O Si O O O O O Si O Si O Si O O O O O O O O O Si O Si Si Si Si O Si O O O O O Si Si O O O O O O Si O Hf O Hf O O O O O O O O O Hf O Hf Hf O O O O O O Hf Hf O Hf Hf O O O O O O Hf Hf O Hf Hf Hf O O Hf O Hf O O Hf O Hf O O Hf Hf O Hf O O O O O O Hf O O O O Hf O Hf O O O Ta Ta O O O Ta O O O Ta Ta O O O O O O Sc O Ta O O Sc O O", "tags": "01100001000110100010110101011010010101101011100000010111000111101101010122212111112121121221121211112112222111212221222222221211222111221122111111111111111111111111111111", "positions_angstrom": [[4.136, 7.156, 6.565], [8.094, 9.377, 15.166], [7.662, 2.965, 11.483], [8.192, 3.64, 8.884], [0.783, 10.255, 6.217], [3.46, 0.611, 9.25], [5.888, 6.121, 8.784], [4.926, 5.988, 11.742], [10.328, 5.417, 8.162], [1.398, 2.364, 6.711], [1.23, 7.497, 6.136], [7.048, 9.772, 12.305], [8.045, 9.716, 13.599], [1.045, 3.868, 6.287], [2.669, 2.764, 10.352], [9.166, 0.664, 9.082], [3.33, 0.616, 7.642], [4.938, 7.411, 9.181], [4.268, 6.203, 13.219], [4.761, 0.127, 7.103], [5.552, 2.915, 13.196], [8.474, 7.311, 12.008], [5.347, 4.935, 7.762], [3.25, 0.61, 11.872], [4.253, 4.158, 8.671], [5.73, 8.915, 12.618], [7.31, 9.97, 7.318], [1.256, 6.752, 10.23], [9.095, 8.317, 10.904], [4.71, 5.647, 6.446], [8.7, 3.58, 10.404], [0.608, 2.029, 8.092], [0.932, 1.259, 5.582], [1.073, 0.663, 10.31], [3.703, 7.352, 8.124], [4.048, 4.77, 11.198], [5.804, 9.42, 7.387], [5.294, 2.582, 10.539], [10.32, 8.554, 16.985], [8.168, 1.87, 6.937], [10.486, 1.512, 9.491], [9.794, 10.191, 6.814], [9.572, 8.805, 15.566], [6.469, 0.764, 12.089], [2.596, 8.286, 12.239], [0.265, 6.257, 5.693], [1.03, 7.616, 7.766], [5.348, 8.243, 6.319], [2.071, 10.156, 7.236], [5.714, 8.797, 8.89], [7.937, 3.423, 7.31], [10.065, 2.742, 10.442], [8.584, 0.428, 7.561], [2.616, 1.134, 10.526], [4.052, 3.559, 10.154], [1.226, 7.617, 11.625], [6.418, 3.913, 7.133], [10.377, 4.962, 6.6], [2.784, 7.264, 5.709], [4.63, 7.236, 10.744], [0.058, 8.726, 11.498], [8.932, 5.076, 10.937], [6.476, 5.618, 11.894], [0.256, 6.779, 8.931], [6.233, 2.31, 11.82], [7.978, 9.482, 10.978], [2.973, 2.084, 7.012], [9.417, 7.609, 9.46], [0.846, 8.879, 5.366], [8.522, 5.245, 13.557], [8.918, 4.305, 6.355], [8.074, 5.779, 12.113], [3.518, -0.258, 24.435], [10.138, 6.74, 22.972], [6.004, 1.49, 22.672], [8.007, 5.168, 20.229], [6.002, 4.99, 22.679], [6.062, 8.698, 18.082], [4.431, 0.614, 14.486], [7.382, 7.25, 19.833], [3.216, 1.252, 19.029], [2.165, 1.872, 16.241], [0.753, 8.488, 22.679], [2.092, 5.713, 15.186], [0.75, 4.991, 22.685], [0.505, 6.411, 19.006], [9.624, 4.872, 19.076], [2.225, 1.491, 24.064], [7.348, 1.692, 17.142], [8.766, 3.239, 24.44], [8.727, 1.496, 22.476], [3.445, 8.384, 14.761], [3.729, 8.588, 19.322], [3.48, 1.497, 22.48], [7.427, 9.86, 20.312], [10.138, 3.24, 22.969], [4.8, 1.572, 20.069], [2.131, 6.272, 20.085], [7.271, 7.104, 17.56], [8.242, 1.31, 20.388], [6.003, 8.489, 22.676], [3.828, 4.016, 15.873], [9.859, -0.083, 20.88], [3.478, 8.488, 22.483], [3.516, 3.24, 24.438], [8.724, 4.989, 22.483], [2.224, 4.989, 24.068], [2.379, 8.473, 20.617], [4.949, -0.222, 20.91], [5.668, 8.538, 20.002], [2.224, 8.488, 24.067], [9.056, 8.627, 20.244], [8.766, -0.257, 24.43], [8.765, 6.74, 24.442], [7.473, 8.488, 24.064], [0.889, 1.494, 18.689], [10.141, -0.26, 22.963], [6.325, 3.239, 24.49], [3.475, 4.989, 22.482], [7.475, 1.491, 24.06], [3.515, 6.739, 24.437], [4.891, -0.259, 22.965], [6.328, -0.258, 24.49], [1.075, 3.238, 24.496], [3.665, 4.923, 20.328], [7.473, 4.989, 24.067], [4.911, 3.347, 20.935], [10.123, 3.072, 18.306], [1.078, -0.259, 24.49], [1.075, 6.742, 24.499], [6.325, 6.74, 24.492], [5.363, 6.593, 16.742], [2.017, -0.117, 20.95], [6.971, 5.204, 18.399], [4.887, 3.24, 22.964], [8.727, 8.486, 22.482], [2.294, 3.271, 20.597], [4.835, 6.668, 20.847], [0.753, 1.492, 22.676], [4.888, 6.738, 22.966], [7.676, 3.28, 20.505], [5.359, 4.609, 16.979], [4.238, 4.38, 18.591], [10.196, 2.612, 20.6], [3.745, 10.034, 16.939], [4.432, 2.43, 14.644], [1.427, 1.643, 20.505], [2.685, 2.94, 14.032], [-0.011, 3.866, 14.954], [8.742, 3.177, 16.776], [8.671, 4.712, 15.352], [8.879, 1.403, 18.524], [6.961, 8.333, 15.693], [0.613, 8.35, 19.664], [2.295, 0.508, 17.437], [2.684, 6.908, 13.887], [8.771, 6.19, 16.42], [7.809, 0.258, 15.981], [9.06, 8.356, 18.106], [1.052, 6.578, 12.878], [6.859, 4.457, 15.516], [0.7, 7.213, 17.207], [4.936, 8.559, 16.286], [0.82, 9.82, 17.179], [1.766, 3.836, 15.538], [6.377, 1.464, 18.962], [5.637, 2.388, 16.336], [3.978, 9.734, 13.007], [9.7, 6.661, 20.785], [1.122, 4.055, 17.418]]}, "run_times": ["melt and quench of 2 cells with the learned potential PET-MAD, 64 runs (170 atoms): 2,195 to 5,505 s each on 4 vCPUs (AMD EPYC, Intel Xeon).", "r²SCAN relaxation, 126 runs (170 atoms): 146 to 971 s each on 16 vCPUs (AMD EPYC, Intel Xeon).", "HSE06 single point, 4 runs (170 atoms): 446 to 531 s each on 16 vCPUs (AMD EPYC)."]}